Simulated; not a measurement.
{"formula": "Pd5CuAg2", "space_group": "I4/mmm", "property": "Bader charges", "method": {"name": "r²SCAN, with Bader's analysis of the density", "program": "our DFT code", "known_error": "In our tests on over 100 crystals, our DFT code's and VASP's mean charges of an element differed by 0.01 e in the median, and by about 0.3 e at most, in perchlorates, where our DFT code's match a calculation with all the electrons."}, "notes": ["A Bader charge is not an oxidation state: in a salt it's usually smaller, and in an alloy it also counts how the atoms share the space.", "Our own script averages the atoms' charges, and gives any maximum of the density on a bond between two like atoms of a non-metal or metalloid to those atoms.", "Electrons between the atoms, as in an electride, count as an atom's unless the density has a maximum there."], "structure": {"cell": {"a": 6.468, "c": 5.818}, "sites": [["Pd", "2a", 0, 0, 0], ["Pd", "8f", 0.25, 0.25, 0.25], ["Cu", "2b", 0, 0, 0.5], ["Ag", "4c", 0, 0.5, 0]], "relaxed_in": "r²SCAN", "starting_structure": "a calculated one from the Alexandria database"}, "values": {"mean_charges_e": {"Pd": -0.11, "Cu": 0.28, "Ag": 0.14}, "mean_basin_volumes_Å3": {"Pd": 16.0, "Cu": 12.2, "Ag": 14.9}}, "ground_state": {"method": "r²SCAN", "program": "our DFT code", "energy_above_hull_meV_per_atom": 79, "magnetic_order": "none"}, "run_times": {"this_property": ["Our DFT code, r²SCAN single point with Bader charges (8 atoms, 9×9×9 k-mesh): 33 s on 4 vCPUs (Intel Xeon)."]}}